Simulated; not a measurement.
{"formula": "Na2PbPuS4", "space_group": "P2/m", "property": "effective masses", "method": {"name": "r²SCAN without spin–orbit coupling or phonons, as the bare bands' conductivity masses, averaged over each edge's carriers at 300 K", "program": "The DFT code and BoltzTraP2 26.3.1", "known_error": "We have no test on magnets or on bands as narrow as its electrons', whose masses depend strongly on the functional, and whose real carriers often hop as small polarons."}, "notes": ["A carrier's mass is the harmonic mean over directions.", "The distance to the next band is the least at one k-point, among the states within 0.1 eV of the edge.", "The moments are held in their order, which a real crystal may have lost at 300 K. Another order, even of nearly the same energy, can halve or double a heavy mass.", "Values are capped at 50 mₑ. A heavier mass is only rough, and the interpolation's noise can make it far too light.", "In reality an actinide's 5f bands are much changed by spin–orbit coupling and by correlation, which are left out, so the figures for any edge that is made of them are only a rough guide.", "The remaining notes are on the crystal's structure and ground state.", "A partly filled 5f shell has several states in r²SCAN, and a calculation can end in one that is up to 0.1 eV per atom above the lowest, with another gap and another ranking of the magnetic orders.", "r²SCAN puts the filled 5f levels of plutonium too high and the empty ones too low, so the real gap may be much wider than r²SCAN's.", "r²SCAN can choose the wrong magnetic order, or give one to a crystal that really has none."], "caution": "Some of these results are doubtful; see the notes after them.", "values": {"electron_mass_mₑ": 5.3, "electron_masses_by_direction_mₑ": {"along b": 2.7, "along a": 5.2, "normal to the ab plane": "over 50"}, "electron_density_of_states_mass_mₑ": 4.9, "effective_density_of_conduction_states_at_300_K_per_cm3": 2.7e+20, "distance_to_the_next_conduction_band_of_its_spin_eV": 0.03, "hole_mass_mₑ": 1.1, "hole_masses_by_direction_mₑ": {"at 5° from the normal to the ab plane": 0.47, "along b": 2.1, "at 5° from a": 4.5}, "hole_density_of_states_mass_mₑ": 2.0, "effective_density_of_valence_states_at_300_K_per_cm3": 6.9e+19, "distance_to_the_next_valence_band_of_its_spin_eV": 0.39}, "structure": {"cell": {"a": 6.971, "b": 4.098, "c": 7.187, "beta": 109.56}, "sites": [["Na", "1a", 0, 0, 0], ["Na", "1f", 0, 0.5, 0.5], ["Pb", "1e", 0.5, 0.5, 0], ["Pu", "1g", 0.5, 0, 0.5], ["S", "2m", 0.266, 0, 0.7272], ["S", "2n", 0.2714, 0.5, 0.2752]], "relaxed_in": "r²SCAN", "starting_structure": "a calculated one from the Alexandria database"}, "ground_state": {"method": "r²SCAN", "program": "dft", "energy_above_hull_meV_per_atom": 20, "magnetic_order": "antiferromagnetic"}, "notes_on_the_results": {"notes": ["Electrons: 2.71 mₑ along b, 5.19 along a and 640 normal to the ab plane, with a harmonic mean of 5.33. Their density-of-states mass, with all bands and valleys, is 4.92 mₑ. At the edge's own wavevector, the next band of its spin lies 0.09 eV higher. Among the states within 0.1 eV of the edge, that vertical distance falls to about 0.03 eV.", "The gap of these bands, 0.28 eV, is well under HSE06's, 0.82, so their edges may be other states than the real ones, or have other shapes.", "The magnetic cell is twice as large as the crystal's primitive cell. That folds the bands, so the next band can be the same one, brought from another wavevector.", "The remaining notes are on the crystal's structure and ground state.", "The ground state's moments on plutonium are the spins alone, without the orbital moments that spin–orbit coupling brings. The real moments on plutonium, and their order, may be quite different, or they may vanish."]}, "run_times": {"this_property": ["r²SCAN single point with band energies, 5 runs (16 atoms, 120 k-points, spin-polarised): from 40 s (bands at 46 k-points) to 2.2 min (bands at 259 k-points) on 16 vCPUs (Intel Xeon), summing to 8.8 min.", "BoltzTraP2, band interpolation and Boltzmann transport (16 atoms, 12 bands, 554 irreducible k-points): 5 s on 4 vCPUs (Intel Xeon).", "Together these used 2.3 vCPU-hours."]}}